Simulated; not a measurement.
{"formula": "CuBSe2", "space_group": "I-42d", "property": "orbital make-up of the electronic states", "method": {"name": "r²SCAN, with Löwdin's projections of the states", "program": "our DFT code", "known_error": "In our tests on 61 crystals, our DFT code and VASP agreed within 0.05 eV on a centre and 1 point on a share nine times in ten, but another choice of orbitals often changes a share by 10 to 60% of itself, and typically moves a centre by 0.1 eV, or by 0.3 for an early metal's d and 0.7 for a metal's p."}, "notes": ["Our DFT code projects the states on free atoms' orbitals, made orthogonal by Löwdin's method, and our own script averages over energy, so counts and shares are approximate.", "A shell's centre is the mean energy of the middle 80% of its filled states, over all its element's atoms, and its marks are the means around their 10% and 90% points. Its count includes its share of the bonds, so a formally empty shell has one too.", "Energies are from the valence-band top, and states are counted down to −12 eV, or −17 for B 2p and Se 4p. A shell may have gaps between its marks, so its centre is a mean and needn't be a level. Weight in a distant band can pull a mark far out, and the centre too.", "The shares of the highest filled and the lowest empty state are means over any states that are degenerate with them. Those within 0.3 eV can differ, since a flatter band nearby can outweigh that state.", "These states are calculated without spin–orbit coupling, which would split Se 4p.", "The remaining notes are on the crystal's structure and ground state.", "r²SCAN puts Cu's and Ag's filled d levels too high, so such a compound's gap is typically 0.6 to 1.1 eV too narrow, and can close."], "caution": "Some of these results are doubtful; see the notes after them.", "structure": {"cell": {"a": 5.287, "c": 9.67}, "sites": [["Cu", "4a", 0, 0, 0], ["B", "4b", 0, 0, 0.5], ["Se", "8d", 0.2964, 0.25, 0.125]], "relaxed_in": "r²SCAN", "starting_structure": "a calculated one from the Materials Project"}, "values": {"filled_shells": {"Cu 3d": {"electrons_per_atom": 9.8, "centre_eV": -2.19, "lower_mark_eV": -3.9, "upper_mark_eV": -1.0}, "B 2p": {"electrons_per_atom": 2.3, "centre_eV": null, "lower_mark_eV": null, "upper_mark_eV": -2.7}, "Se 4p": {"electrons_per_atom": 4.3, "centre_eV": -4.54, "lower_mark_eV": -7.9, "upper_mark_eV": -1.1}}, "shares_within_0.3_eV_of_the_valence_band_top_percent": {"Se 4p": 53, "Cu 3d": 41, "B 2p": 2, "the rest": 4}, "shares_within_0.3_eV_of_the_conduction_band_bottom_percent": {"B 2p": 41, "Se 4p": 14, "Cu 3d": 4, "the rest": 41}, "shares_of_the_highest_filled_state_percent": {"Se 4p": 59, "Cu 3d": 37, "B 2p": 1, "the rest": 3}, "shares_of_the_lowest_empty_state_percent": {"B 2p": 44, "Se 4p": 7, "Cu 3d": 5, "the rest": 45}}, "ground_state": {"method": "r²SCAN", "program": "our DFT code", "energy_above_hull_meV_per_atom": 42, "magnetic_order": "none"}, "notes_on_the_results": {"notes": ["Part of B 2p lies far down, among the s bands, which pull its lower mark down to −14.6 eV, and can pull its centre too, which comes out at −6.92 eV, so neither is given as a value.", "The rest of the states lies in shells that aren't named, such as most elements' outer s, or in no orbital, as between the atoms. At the conduction-band bottom it is so large that the named shells are a poor description. Most metals' empty p shells aren't projected on, so their neighbours' counts and shares take in part of that weight."]}, "run_times": {"this_property": ["Our DFT code, r²SCAN single point with density of states (8 atoms, 6×6×6 k-mesh, 12×12×12 k-mesh for the density of states): 21 s on 16 vCPUs (AMD EPYC)."]}}